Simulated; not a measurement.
{"formula": "Mg2ScNbO6", "space_group": "R3", "property": "lattice thermal conductivity", "of": {"temperature_K": 300}, "method": {"name": "the phonons' Boltzmann equation with three-phonon, four-phonon and isotope scattering, and wave-like tunnelling between branches, on forces from r²SCAN", "program": "The DFT code, phono3py 4.13 and FourPhonon 1.3, with our own scripts for the force constants", "known_error": "In our test of r²SCAN near 300 K on 44 crystals that are bonded in three dimensions, it lay typically 13% above single crystals' measured values and 50% above polycrystals', and one in ten was off by a factor of 2."}, "notes": ["The crystal is taken as perfectly ordered, and any mixing of its elements on one kind of site, as in a solid solution, would usually lower the conductivity, and greatly if their masses differ widely.", "The conductivity is a mean over directions, for the perfect lattice as it is at 0 K, whether or not that survives to this temperature.", "The force constants were fitted to the forces in 142 randomly displaced supercells, with Born charges found by perturbation theory with r²SCAN.", "The strongest bonds set the cubic forces' share, which says little of a loosely held atom.", "The carriers' medians are weighted by the heat that each mode carries, and that of the free path needn't be the product of the other two. These medians follow whichever modes still carry the heat, so more scattering can raise them.", "Branches are counted from the lowest at each wavevector.", "The phonons' mesh has 1,089 wavevectors, and a listed mode's share of the heat is that of all its equivalent wavevectors together. The modes nearest Γ also stand for the longer waves that the mesh misses, so their shares, and those of the lowest frequencies, depend on the mesh.", "Tunnelling between branches is in the conductivity, and is left out of the shares of the heat and of the medians.", "An element's sites are numbered in the order in which the structure lists them.", "Wavevectors q are in the reciprocal axes of the conventional cell.", "The remaining notes are on the crystal's structure and ground state.", "In a wide-gap oxide of Ti, V, Nb, Ta, Mo or W, the gap in r²SCAN is typically 0 to 15% below the measured edge of absorption, by our tests."], "values": {"conductivity_W_per_m_K": 8.8, "conductivity_by_axis_W_per_m_K": {"a": 8.7, "b": 8.7, "c": 8.9}, "isotopically_pure_conductivity_W_per_m_K": 8.8, "conductivity_in_100_nm_grains_W_per_m_K": 5.5, "frequency_below_which_heat_is_carried_in_100_nm_grains_cm-1": {"50%": 109, "90%": 263}, "percent_of_heat_by_the_lowest_three_branches_in_100_nm_grains": 81, "lattice_thermal_diffusivity_mm2_per_s": 3.1, "isochoric_heat_capacity_MJ_per_m3_K": 2.83, "heat_carriers": {"median_free_path_nm": 50, "median_speed_km_per_s": 4.3, "median_lifetime_ps": 9.3, "percent_of_heat_capacity_that_carries_half_the_heat": 0.61}, "frequency_below_which_heat_is_carried_cm-1": {"50%": 83, "90%": 196}, "percent_of_heat_by_frequency_cm-1": {"0 to 50": 17, "50 to 100": 43, "100 to 150": 25, "150 to 200": 5, "200 to 250": 3, "250 to 300": 2, "over 300": 5}, "percent_of_heat_by_branch": {"1": 24, "2": 34, "3": 29, "4": 2, "5": 2, "6": 2, "7 to 30": 6}, "modes_that_carry_the_most_heat": [{"branch": 3, "at": "q = (1/11, 0, 0)", "equivalent_wavevectors": 6, "frequency_cm-1": 57, "speed_km_per_s": 8.2, "lifetime_ps": 31, "percent_of_heat": 8.4}, {"branch": 2, "at": "q = (1/11, 0, 0)", "equivalent_wavevectors": 6, "frequency_cm-1": 32, "speed_km_per_s": 4.6, "lifetime_ps": 43, "percent_of_heat": 3.7}, {"branch": 3, "at": "q = (0, 0, 1/3)", "equivalent_wavevectors": 2, "frequency_cm-1": 63, "speed_km_per_s": 7.7, "lifetime_ps": 33, "percent_of_heat": 3.6}, {"branch": 2, "at": "q = (1/11, 0, 1/3)", "equivalent_wavevectors": 6, "frequency_cm-1": 49, "speed_km_per_s": 4.6, "lifetime_ps": 43, "percent_of_heat": 3.6}, {"branch": 1, "at": "q = (1/11, 0, 0)", "equivalent_wavevectors": 6, "frequency_cm-1": 29, "speed_km_per_s": 4.4, "lifetime_ps": 46, "percent_of_heat": 3.6}, {"branch": 1, "at": "q = (0, 1/11, 1/3)", "equivalent_wavevectors": 6, "frequency_cm-1": 47, "speed_km_per_s": 4.5, "lifetime_ps": 32, "percent_of_heat": 2.7}, {"branch": 2, "at": "q = (0, 1/11, 1/3)", "equivalent_wavevectors": 6, "frequency_cm-1": 50, "speed_km_per_s": 4.5, "lifetime_ps": 31, "percent_of_heat": 2.6}, {"branch": 3, "at": "q = (1/11, 0, 1/3)", "equivalent_wavevectors": 6, "frequency_cm-1": 83, "speed_km_per_s": 7.6, "lifetime_ps": 11, "percent_of_heat": 2.5}], "heat_capacity_weighted_anharmonic_linewidth_percent_of_frequency": 1.6, "cubic_forces_at_classical_thermal_displacements_percent_of_harmonic": 15, "four_phonon_percent_of_heat_carrying_phonons_scattering": 3, "tunnelling_percent_of_conductivity": 5}, "structure": {"cell": {"a": 5.201, "c": 14.048}, "sites": [["Mg", "3a", 0, 0, 0], ["Mg", "3a", 0, 0, 0.4969], ["Sc", "3a", 0, 0, 0.7118], ["Nb", "3a", 0, 0, 0.2074], ["O", "9b", 0.0324, 0.3447, 0.2696], ["O", "9b", 0.0401, 0.6702, 0.7735]], "relaxed_in": "r²SCAN", "starting_structure": "a calculated one from the Alexandria database"}, "ground_state": {"method": "r²SCAN", "program": "dft", "energy_above_hull_meV_per_atom": 21, "magnetic_order": "none"}, "notes_on_the_results": {"notes": ["The conductivity would be 3% higher without four-phonon scattering, and unchanged in the relaxation-time approximation.", "Our own correction for the longest sound waves, which phono3py's mesh samples poorly, gives 14% of the conductivity.", "The grains' walls are taken to scatter every phonon. The conductivity in grains includes 0.41 W/(m K) of tunnelling, which was calculated again with the walls' scattering added to the modes' widths.", "Tunnelling isn't calculated again for the mean values without four-phonon scattering and with one isotope of each element, but is held at 0.40 W/(m K).", "By the fitted force constants, the lowest optical mode at Γ is 214 cm⁻¹, moving the atoms mostly along c, with 53% of its kinetic energy on Mg (44% on Mg2), 28% on Nb and 14% on Sc; and the lowest mode of the waves that double the cell, at q = (0, 1/2, 1), is 130 cm⁻¹, with 56% of its kinetic energy on Nb, 22% on O (11% on O2 and 11% on O1) and 15% on Mg. A mode can be low because its atoms are heavy, so these shares needn't show which atom is held most loosely.", "A separate calculation of its harmonic spectrum, by frozen waves, found no imaginary mode at its own wavevectors."]}, "run_times": {"this_property": ["Drawing of randomly displaced supercells: 2 s on 4 vCPUs (AMD EPYC).", "r²SCAN single point, 144 runs: from 9 s (30 atoms, 12 k-points) to 24 s (40 atoms, 12 k-points) on 4 vCPUs (AMD EPYC), summing to 38 min.", "r²SCAN single point, 2 runs (50 atoms, 12 k-points): 8 to 10 s each on 16 vCPUs (AMD EPYC).", "r²SCAN DFPT permittivity and Born charges with their ground state (10 atoms, 98 k-points, further k-points of its own for the field's response): 10 s on 16 vCPUs (AMD EPYC).", "phono3py and FourPhonon, phonon Boltzmann transport with three-phonon scattering and randomly sampled four-phonon processes, after a fit of force constants to given forces (10 atoms, 1,089 three-phonon q-points): 3.8 min on 16 vCPUs (AMD EPYC).", "Together these used 3.7 vCPU-hours."]}}